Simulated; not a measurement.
{"formula": "Mg2Ir2Zn3", "space_group": "C2/m", "property": "orbital make-up of the electronic states", "method": {"name": "r²SCAN, with Löwdin's projections of the states", "program": "our DFT code", "known_error": "In our tests on 61 crystals, our DFT code and VASP agreed within 0.05 eV on a centre and 1 point on a share nine times in ten, but another choice of orbitals often changes a share by 10 to 60% of itself, and typically moves a centre by 0.1 eV, or by 0.3 for an early metal's d and 0.7 for a metal's p."}, "notes": ["Our DFT code projects the states on free atoms' orbitals, made orthogonal by Löwdin's method, and our own script averages over energy, so counts and shares are approximate.", "A shell's centre is the mean energy of the middle 80% of its filled states, over all its element's atoms, and its marks are the means around their 10% and 90% points. Its count includes its share of the bonds, so a formally empty shell has one too.", "In our tests against measurement (in arXiv:1505.05245 and arXiv:2007.11150), r²SCAN put the d states of Zn and Cd 1.6 to 3.2 eV too high.", "Energies are from the Fermi level, and states are counted down to −12 eV, or −17 for Zn 3d. A shell may have gaps between its marks, so its centre is a mean and needn't be a level. Weight in a distant band can pull a mark far out, and the centre too.", "Densities of states are of both spins, and are converged to about 5%, except beside narrow peaks and in dips. Those at the Fermi level are averaged over about 0.1 eV, so beside a steep edge they take in its tail.", "These states are calculated without spin–orbit coupling, which would split Ir 5d."], "caution": "Some of these results are doubtful; see the notes after them.", "values": {"filled_shells": {"Ir 5d": {"electrons_per_atom": 8.7, "centre_eV": -2.39, "lower_mark_eV": -4.6, "upper_mark_eV": -1.1}, "Zn 3d": {"electrons_per_atom": 10.0, "centre_eV": -7.3, "lower_mark_eV": -7.7, "upper_mark_eV": -6.8}}, "states_at_the_fermi_level_per_eV_per_atom": 0.26, "mean_states_per_eV_per_atom_in_ranges_from_the_fermi_level": {"−1.5 to 0 eV": 0.54, "−0.3 to 0 eV": 0.27, "0 to 0.3 eV": 0.29, "0 to 1.5 eV": 0.34}, "shares_at_the_fermi_level_percent": {"Ir 5d": 36, "Zn 3d": 2, "the rest": 63}, "states_at_the_fermi_level_per_eV_per_atom_of_its_element": {"Ir 5d": 0.33, "Zn 3d": 0.01}}, "structure": {"cell": {"a": 8.804, "b": 4.098, "c": 6.688, "beta": 111.63}, "sites": [["Mg", "4i", 0.3625, 0, 0.2208], ["Ir", "4i", 0.3456, 0, 0.8072], ["Zn", "2a", 0, 0, 0], ["Zn", "4i", 0.1337, 0, 0.4298]], "relaxed_in": "r²SCAN", "starting_structure": "a calculated one from the Alexandria database"}, "ground_state": {"method": "r²SCAN", "program": "our DFT code", "energy_above_hull_meV_per_atom": 90, "magnetic_order": "none"}, "notes_on_the_results": {"notes": ["Within 1.5 eV of the Fermi level the density of states, per eV and atom and averaged over about 0.1 eV, is highest (1.47) at −1.45 eV. It stays above half of that from −2.53 to −1.23 eV, which reaches beyond those 1.5 eV. Within 1.5 eV of the Fermi level it is lowest (0.26) at the Fermi level.", "The rest of the states lies in shells that aren't named, such as most elements' outer s, or in no orbital, as between the atoms. At the Fermi level it is so large that the named shells are a poor description. Most metals' empty p shells aren't projected on, so their neighbours' counts and shares take in part of that weight."]}, "run_times": {"this_property": ["Our DFT code, r²SCAN single point with density of states (7 atoms, 600 k-points, 3,564-point k-mesh for the density of states): 59 s on 16 vCPUs (Intel Xeon)."]}}